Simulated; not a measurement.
{"material": "amorphous SiO₂/largely crystalline HfO₂ with an oxide layer of La, at 3.6×10¹⁴ cations/cm²", "family": "thinner and thicker dipole layers between amorphous silica and largely crystalline hafnia", "design": {"dopant": "La", "codopant": null, "share": 50, "cations": 4}, "added_cations_1e14_per_cm2": {"La": 3.63}, "method": "Learned potentials made this structure. NEP89 quenched the two films, and PET-MAD relaxed them, and then, with every mass set to 25 u, melted the middle of the stack at 5000 K, held it at 3200 K for 4.5 ps, cooled it to 1400 K in 9 ps and then to 100 K, and relaxed it. r²SCAN at 500 eV (PAW, Γ point, dipole correction) then relaxed it for up to 12 steps, towards 0.12 eV/Å. Atoms tagged 0 stayed where the potentials put them, and those tagged 2 moved as one body. The undoped stacks' and crystalline oxides' values were calculated beforehand in the DFT code, with the same PAW files. A threshold shift is the vacuum step of a blank, which is the same stack with a layer of HfO₂, less this stack's. The blank's layer has as many cations as this one. What HSE06 adds to the blank is taken from a blank with eight. No cell was tested for whether bonds still join the silica to the hafnia.", "check_against_measurements": "At this dose the method failed its check. With La, Al and Y, mean shifts from the blank were 0.165 V off, where predicting no shift gives 0.166, though the three came out in the measured order. From the stack with no layer, which wasn't the check's zero, they were 0.05 V off. The measured values were interpolated or scaled from other doses, and the other elements and quantities are unchecked at this one. Measured with La alone, in other stacks: −55 mV for each 10¹⁴/cm² (Suarez-Segovia et al., IEEE Electron Device Letters), and −0.35 V from a cap of unknown dose (Sato et al., VLSI Symposium 2008).", "limits": "There is no silicon channel, gate metal or fixed charge, and the layer was put at the interface by hand. The potentials have no explicit long-range electrostatics. PET-MAD's energies favour large dipoles more than r²SCAN's do, so it probably exaggerates differences between layers. The slab's free faces can set its gap. The melt's height is fixed by an assumed volume for each oxide, which the added thickness mostly repeats.", "note": "This is one small glass. Its step scatters from glass to glass by 0.6 to 1.2 V, depending on the layer, so only the mean of many is a prediction. A state's shares are as the DFT code divides it among the atoms, and another division would give other shares.", "zero_of_the_shifts": "The blank only adds HfO₂ to HfO₂, which should shift nothing, yet its vacuum step lies 0.21 ± 0.05 V from that of the stack with no layer, for an unknown cause. So the zero of these shifts is unsure by about that much, and those from the blank were mostly more negative than the measured ones.", "threshold_shift_of_all_cells_V": {"mean": -0.358, "standard_error": 0.069, "cells": 128, "mean_from_the_stack_with_no_layer": -0.145}, "r2SCAN": {"vacuum_step_hafnia_less_silica_eV": -1.544, "slab_gap_eV": 3.781, "highest_filled_state_shares": {"Si": 0.0, "O": 0.9, "Hf": 0.09, "La": 0.0}, "lowest_empty_state_shares": {"Si": 0.0, "O": 0.44, "Hf": 0.56, "La": 0.0}, "threshold_shift_V": -0.414, "largest_force_left_eV_per_angstrom": 0.074, "dopants": {"La": {"effective_coordination_number": 4.62, "oxygen_bond_angstrom": 2.38, "share_of_its_oxygens_on_Si": 0.56, "share_of_its_oxygens_on_Hf": 0.69}}, "Si_O_Si_bridges": 41, "oxygens_on_one_Si": 14, "O_O_bonds": 0}, "structure_from_the_learned_potentials": {"cell_angstrom": [10.5, 10.5, 28.0], "elements": "Si Si Si O Si O Si O O O O Si Si Si Si O O Si O Si Si O O Si O Si O O Si O O Si O Si O Si Si O Si Si Si O O O O O O O O Si O O O O Si O O O O O O O O O O O O O O O O O O Hf Hf O O O O O O O O O Hf O O O O O O O O Hf O O O Hf O Hf O O Hf O Hf Hf Hf O O O Hf O O Hf Hf O O Hf O O Hf Hf O O O Hf Hf O O Hf Hf O Hf O O O O Hf Hf O O Hf O O O La O La O O La O La O", "tags": "1011110001110111010111011010011010000100011100000101010010010000010101112111121121112221222121112212112211222222221122221121211112112121121212211111111111", "positions_angstrom": [[2.905, 7.498, 13.026], [4.583, 10.281, 6.175], [4.457, 6.239, 10.583], [0.887, 1.17, 10.99], [6.928, 9.252, 13.684], [8.369, 3.961, 10.126], [7.96, 3.932, 8.561], [3.571, 0.845, 5.418], [2.392, 4.998, 7.68], [2.951, 0.631, 12.607], [5.723, 6.842, 9.741], [8.339, 7.157, 11.947], [2.43, 1.911, 5.934], [2.516, 1.261, 11.201], [4.606, 3.07, 10.548], [3.115, 0.534, 9.879], [4.439, 0.126, 7.778], [1.078, 1.022, 16.484], [9.932, 1.533, 7.434], [8.766, 4.231, 11.682], [10.318, 0.011, 10.588], [4.144, 7.023, 12.001], [4.771, 2.489, 8.956], [0.098, 8.686, 12.981], [4.797, 4.676, 10.75], [3.667, 1.329, 8.58], [3.124, 6.436, 9.748], [2.744, 3.464, 5.506], [8.448, 7.494, 6.732], [7.155, 8.206, 12.406], [4.114, 10.399, 16.557], [3.612, 7.319, 6.462], [2.641, 6.206, 13.959], [7.721, 10.218, 5.994], [0.664, 5.128, 5.814], [2.115, 6.365, 8.511], [6.062, 6.389, 8.201], [10.301, 4.298, 12.17], [2.249, 4.91, 6.055], [8.604, 1.15, 8.287], [9.87, 1.815, 5.83], [3.034, 2.797, 11.022], [0.306, 9.21, 9.734], [8.943, 7.465, 10.485], [9.361, 3.34, 5.493], [0.924, 1.578, 5.365], [7.606, 2.42, 8.103], [9.434, 7.773, 8.01], [8.337, 8.736, 5.692], [10.132, 7.752, 9.419], [4.711, 6.505, 7.341], [5.608, 2.323, 11.522], [7.852, 10.403, 7.607], [8.174, 10.25, 14.032], [9.651, 4.77, 6.236], [9.295, 4.494, 7.809], [0.705, 6.556, 9.288], [6.132, 10.405, 5.649], [3.072, 6.178, 5.406], [7.896, 5.611, 12.067], [4.128, 8.732, 5.876], [7.008, 7.414, 7.426], [8.808, 6.131, 5.902], [6.715, 4.896, 8.19], [2.352, 7.602, 7.472], [7.016, 8.26, 14.996], [8.712, 0.802, 5.25], [1.54, 8.151, 12.405], [2.51, 1.845, 7.562], [9.083, 0.73, 9.8], [6.392, 4.553, 14.689], [0.13, 8.916, 14.576], [8.673, 1.608, 22.676], [1.474, 6.721, 18.888], [6.681, 10.255, 18.85], [1.821, 0.829, 15.08], [5.632, 10.21, 13.605], [8.642, 3.359, 20.722], [4.48, 1.919, 14.987], [7.321, 8.241, 18.684], [0.988, 8.594, 22.749], [10.052, 5.382, 19.126], [10.168, 0.166, 16.547], [2.133, 4.993, 19.435], [4.797, 5.097, 21.206], [8.676, 8.601, 22.685], [8.64, 10.348, 20.73], [3.575, 8.567, 14.048], [5.917, 3.35, 20.909], [3.427, 1.601, 22.688], [8.646, 6.859, 20.72], [7.33, 5.695, 17.781], [0.672, 6.853, 20.92], [1.125, 3.72, 18.345], [8.613, 3.633, 17.766], [9.308, 7.503, 16.553], [3.428, 8.592, 22.676], [7.386, 6.85, 22.302], [7.432, 1.651, 18.992], [10.053, 5.105, 21.207], [9.539, 4.75, 14.979], [0.403, 2.535, 16.518], [7.381, 3.354, 22.302], [3.394, 6.83, 20.728], [5.701, 6.861, 18.41], [3.328, 9.904, 18.359], [10.053, 8.6, 21.219], [3.387, 10.354, 20.731], [3.388, 3.341, 20.722], [3.426, 5.088, 22.682], [10.053, 1.602, 21.214], [0.986, 1.603, 22.744], [0.983, 5.103, 22.74], [7.384, 10.352, 22.31], [8.988, 1.669, 17.536], [4.993, 8.796, 19.091], [0.665, 3.352, 20.923], [2.138, 10.348, 22.319], [6.237, 8.598, 22.734], [0.666, 10.35, 20.936], [7.888, 4.274, 15.938], [4.367, 2.074, 16.997], [6.232, 5.101, 22.731], [7.743, 10.409, 17.136], [8.673, 5.109, 22.673], [8.906, 6.982, 18.473], [6.92, 3.7, 18.882], [8.287, 2.967, 12.605], [8.299, 2.376, 15.473], [2.136, 6.844, 22.313], [8.84, 9.286, 15.743], [10.339, 8.205, 19.096], [4.796, 1.602, 21.212], [4.896, 1.003, 18.793], [6.234, 1.607, 22.735], [6.017, 3.196, 17.2], [2.526, 8.165, 18.074], [4.804, 8.596, 21.209], [3.658, 0.091, 14.42], [5.912, 10.351, 20.925], [1.918, 0.67, 17.806], [2.137, 3.348, 22.311], [5.918, 6.847, 20.911], [5.314, 5.041, 19.184], [4.834, 6.849, 16.737], [6.402, 2.115, 13.59], [9.984, 9.873, 12.068], [0.595, 6.42, 15.192], [2.869, 3.159, 17.522], [10.307, 1.964, 19.015], [10.234, 2.766, 13.881], [9.601, 7.374, 12.962], [5.236, 6.499, 14.652], [1.102, 5.579, 17.191]]}, "structure_after_r2SCAN": {"cell_angstrom": [10.5, 10.5, 28.0], "elements": "Si Si Si O Si O Si O O O O Si Si Si Si O O Si O Si Si O O Si O Si O O Si O O Si O Si O Si Si O Si Si Si O O O O O O O O Si O O O O Si O O O O O O O O O O O O O O O O O O Hf Hf O O O O O O O O O Hf O O O O O O O O Hf O O O Hf O Hf O O Hf O Hf Hf Hf O O O Hf O O Hf Hf O O Hf O O Hf Hf O O O Hf Hf O O Hf Hf O Hf O O O O Hf Hf O O Hf O O O La O La O O La O La O", "tags": "1011110001110111010111011010011010000100011100000101010010010000010101112111121121112221222121112212112211222222221122221121211112112121121212211111111111", "positions_angstrom": [[2.863, 7.377, 12.967], [4.583, 10.281, 6.175], [4.463, 6.217, 10.557], [0.869, 1.159, 10.962], [6.846, 9.058, 13.567], [8.389, 3.924, 10.113], [7.96, 3.932, 8.561], [3.571, 0.845, 5.418], [2.392, 4.998, 7.68], [2.912, 0.545, 12.55], [5.733, 6.829, 9.741], [8.3, 7.046, 11.874], [2.43, 1.911, 5.934], [2.5, 1.232, 11.173], [4.598, 3.051, 10.545], [3.1, 0.515, 9.853], [4.439, 0.126, 7.778], [1.027, 0.735, 16.392], [9.932, 1.533, 7.434], [8.766, 4.136, 11.676], [10.309, -0.014, 10.575], [4.151, 6.979, 11.98], [4.771, 2.489, 8.956], [0.082, 8.59, 12.922], [4.786, 4.655, 10.737], [3.667, 1.329, 8.58], [3.129, 6.436, 9.739], [2.744, 3.464, 5.506], [8.448, 7.494, 6.732], [7.09, 8.075, 12.259], [4.098, 10.181, 16.454], [3.612, 7.319, 6.462], [2.606, 6.038, 13.831], [7.721, 10.218, 5.994], [0.664, 5.128, 5.814], [2.115, 6.365, 8.511], [6.062, 6.389, 8.201], [10.295, 4.216, 12.18], [2.249, 4.91, 6.055], [8.604, 1.15, 8.287], [9.87, 1.815, 5.83], [3.029, 2.767, 11.023], [0.293, 9.181, 9.732], [8.93, 7.37, 10.434], [9.361, 3.34, 5.493], [0.924, 1.578, 5.365], [7.606, 2.42, 8.103], [9.434, 7.773, 8.01], [8.337, 8.736, 5.692], [10.132, 7.72, 9.41], [4.711, 6.505, 7.341], [5.592, 2.298, 11.512], [7.852, 10.403, 7.607], [8.102, 10.038, 13.933], [9.651, 4.77, 6.236], [9.295, 4.494, 7.809], [0.706, 6.531, 9.283], [6.132, 10.405, 5.649], [3.072, 6.178, 5.406], [7.878, 5.504, 12.057], [4.128, 8.732, 5.876], [7.008, 7.414, 7.426], [8.808, 6.131, 5.902], [6.715, 4.896, 8.19], [2.352, 7.602, 7.472], [6.927, 8.03, 14.843], [8.712, 0.802, 5.25], [1.503, 8.024, 12.326], [2.51, 1.845, 7.562], [9.071, 0.711, 9.802], [6.378, 4.296, 14.596], [0.126, 8.745, 14.521], [8.649, 1.285, 22.528], [1.49, 6.419, 18.753], [6.669, 9.943, 18.733], [1.778, 0.593, 14.989], [5.56, 10.021, 13.479], [8.618, 3.036, 20.573], [4.467, 1.725, 14.905], [7.33, 7.934, 18.573], [0.964, 8.271, 22.601], [10.037, 5.062, 18.98], [10.116, -0.114, 16.448], [2.102, 4.667, 19.295], [4.773, 4.773, 21.057], [8.652, 8.277, 22.537], [8.616, 10.024, 20.581], [3.484, 8.41, 14.038], [5.893, 3.026, 20.761], [3.403, 1.278, 22.539], [8.621, 6.535, 20.572], [7.332, 5.399, 17.64], [0.648, 6.529, 20.772], [1.049, 3.439, 18.203], [8.606, 3.334, 17.678], [9.234, 7.246, 16.398], [3.404, 8.268, 22.528], [7.362, 6.526, 22.154], [7.404, 1.336, 18.885], [10.028, 4.781, 21.059], [9.504, 4.511, 14.947], [0.346, 2.245, 16.425], [7.357, 3.031, 22.154], [3.369, 6.507, 20.579], [5.699, 6.558, 18.27], [3.313, 9.633, 18.249], [10.029, 8.276, 21.07], [3.363, 10.03, 20.583], [3.364, 3.017, 20.574], [3.402, 4.764, 22.534], [10.029, 1.279, 21.066], [0.962, 1.279, 22.596], [0.959, 4.779, 22.591], [7.36, 10.028, 22.162], [8.935, 1.371, 17.414], [4.992, 8.496, 18.937], [0.641, 3.029, 20.775], [2.113, 10.024, 22.171], [6.213, 8.274, 22.585], [0.642, 10.026, 20.788], [7.846, 4.024, 15.877], [4.342, 1.823, 16.904], [6.208, 4.777, 22.583], [7.687, 10.117, 17.003], [8.649, 4.785, 22.524], [8.906, 6.682, 18.316], [6.924, 3.386, 18.789], [8.296, 2.828, 12.532], [8.273, 2.128, 15.379], [2.112, 6.52, 22.164], [8.785, 9.036, 15.61], [10.343, 7.891, 18.946], [4.772, 1.278, 21.063], [4.864, 0.724, 18.703], [6.21, 1.284, 22.586], [6.022, 2.895, 17.108], [2.555, 7.876, 17.98], [4.78, 8.272, 21.061], [3.622, -0.08, 14.34], [5.888, 10.028, 20.777], [1.86, 0.341, 17.703], [2.113, 3.025, 22.162], [5.894, 6.523, 20.763], [5.323, 4.742, 19.048], [4.838, 6.541, 16.601], [6.427, 1.885, 13.532], [10.012, 9.841, 12.062], [0.53, 6.2, 15.033], [2.794, 2.86, 17.37], [10.266, 1.63, 18.893], [10.23, 2.55, 13.809], [9.542, 7.312, 12.899], [5.192, 6.214, 14.492], [1.082, 5.346, 17.047]]}, "run_times": ["melt and quench of 2 cells with the learned potential PET-MAD, 64 runs (154 atoms): 1,943 to 4,357 s each on 4 vCPUs (AMD EPYC, Intel Xeon).", "r²SCAN relaxation, 128 runs (154 atoms): 103 to 865 s each on 16 vCPUs (AMD EPYC, Intel Xeon).", "HSE06 single point, 4 runs (154 atoms): 361 to 417 s each on 16 vCPUs (AMD EPYC)."]}